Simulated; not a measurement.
{"film": "organosilicate glass (SiCOH) with one methyl group to each Si", "guest": "La", "method": "Plane-wave PAW DFT in our DFT code, at Γ, in fixed periodic cells with one added atom of the guest. Many starts were proposed by a learned potential, and r²SCAN found every structure here, with a cutoff of 330 eV, coarse grids and a held total spin. Energies are single points at those structures, with a free spin and the program's search for lower electronic states, in r²SCAN, r²SCAN+rVV10 and PBEsol at 570 eV, and in HSE06 and DD-PBE0 at 510 eV. (The cutoffs are smooth, and the program's warnings quote their upper ends, 10% higher.) Another method may prefer another site, spin or path than r²SCAN's. DD-PBE0 is PBE0 with 1/ε∞ of exact exchange, here 0.47. A full shell with a wide gap was tested for a magnetic state only in r²SCAN. There is no spin–orbit coupling, and no thermal or zero-point term. A cell's highest filled and lowest empty Kohn–Sham levels are given where they lie at the guest, shifted for its images, which can put them outside the gap.", "cells": "The film is modelled by 5 periodic cells, with no surface, which were chosen from 12 for a low energy and a wide gap. Each was built from chosen groups, with no dangling bond, by Wooten, Winer and Weaire's bond switching on our own rough springs, at a chosen 1.3 g/cm³, so its chemistry is assumed, and a deposited film has more defects. The learned potential PET-MAD-S 1.6 then relaxed each, with or without a brief anneal, and kept whichever of 70 or more local disturbances lowered it, and r²SCAN+rVV10 relaxed it to zero stress. This record uses 3 of them.", "check_against_measurements": "We found no measured energy of solution or charge level to check these against. Ten ions' bonds in silica, two silicate glasses and As₂Se₃ were a mean of 3.7% from those in X-ray absorption, and mostly too long, which missed our mark of 3%. The measured ions have compensating charges nearby, which these lack, and six are in a glass of another composition.", "known_errors": "Cells scatter by a median 0.14 eV, and in 10 trials another seed's first search moved the stablest energy by a mean of 0.15 eV (each about 6% of a typical one), and at worst by 0.65 eV. In cells four times as large, 9 energies at charge +1 moved by a mean of 0.02 eV (about 1%), 16 at +2 by 0.10 eV (2%), and 10 at higher charges by 0.25 eV (5%), and at worst by 0.53 eV. About a tenth of charged sites have a potential that is centred away from the guest, and can be further off. VASP's r²SCAN, at the same structures, differed from 21 energies of solution by a mean of 0.04 eV (1.5%). A search twice as hard found a site over 0.1 eV lower for 16 of 81 charges, and ended that much higher for 3. Real films have rarer and deeper sites, and other defects, than a few small cells do, and their density may differ.", "film_alone": {"atoms_in_a_cell": {"Si": 22, "C": 22, "O": 33, "H": 66}, "density_g_per_cm3": 1.5, "r²SCAN_permittivity_at_Γ_as_a_median_of_three_cells": {"static": 3.07, "optical": 2.14}, "gap_at_Γ_eV": {"r²SCAN": 6.06, "r²SCAN+rVV10": 5.91, "PBEsol": 5.47, "HSE06": 6.88, "DD-PBE0": 9.55}}, "definitions": "An energy of solution is that of moving one atom from its own crystal (fcc La, relaxed in each semilocal method on a dense mesh), or from the vacuum, to the lowest site found in a cell. Any electrons go to or from the middle of that method's gap. A real contact sets another Fermi level, and each eV higher adds the charge × 1 eV, so a negative energy needn't mean that the metal dissolves. A charge is the whole cell's, and needn't be the guest's oxidation state. Its images are corrected by Kumagai and Oba's scheme. Charges from 0 to +2 were tried. A learned potential relaxed over 100 starts in a cell, in its voids and its bonds, and at each charge r²SCAN relaxed the lowest few and some others. In cell 2 r²SCAN also started from low sites found there for Y. In cell 1 r²SCAN also started from low sites found there for Y. The guest replaces no atom, so a slow reaction with the film could end lower. A charge has values only if r²SCAN leaves no loose electron, hole or spin in the film in at least half of the cells, though the film's own bonds may take up or give a pair of electrons. A level under 0 or over the gap lies in a band. Two of the film's atoms count as bonded up to 0.33 Å over their covalent radii's sum, unless both are Si, Ge, B or P and they share two or more N, O or C neighbours. A bond is listed as broken or made only if their distance also changes by over 0.5 Å, and a metal's contacts with metals, Si or Ge aren't listed.", "stablest_charge_at_mid-gap": {"r²SCAN": "+1", "r²SCAN+rVV10": "+1", "PBEsol": "+1", "HSE06": "+1", "DD-PBE0": "+1"}, "its_mean_energy_of_solution_eV": {"from_its_crystal": {"r²SCAN+rVV10": -0.94, "PBEsol": -0.56}, "from_the_free_atom": {"r²SCAN": -4.68, "r²SCAN+rVV10": -5.16, "PBEsol": -5.31, "HSE06": -4.68, "DD-PBE0": -4.81}}, "references'_moments_μB": {"the_free_atom": {"r²SCAN": 3.0, "r²SCAN+rVV10": 3.0, "PBEsol": 1.0, "HSE06": 1.0, "DD-PBE0": 3.0}}, "mean_charge_levels_over_the_valence_edge_eV": {"r²SCAN": {"+2/+1": 1.24, "+1/0": 4.64}, "r²SCAN+rVV10": {"+2/+1": 1.27, "+1/0": 4.6}, "PBEsol": {"+2/+1": 0.86, "+1/0": 4.42}, "HSE06": {"+2/+1": 1.79, "+1/0": 5.43}, "DD-PBE0": {"+2/+1": 3.66, "+1/0": 7.11}}, "methods_agree_on": {"the_stablest_charge": true, "the_sign_from_its_crystal": true, "the_sign_from_the_free_atom": true}, "by_charge": {"0": {"mean_from_its_crystal_eV": {"r²SCAN+rVV10": 0.7, "PBEsol": 1.13}, "mean_from_the_free_atom_eV": {"r²SCAN": -3.06, "r²SCAN+rVV10": -3.51, "PBEsol": -3.62, "HSE06": -2.68, "DD-PBE0": -2.48}, "r²SCAN_lowest_sites": {"cell 1": {"film's_bonds_changed": {"broken": {"Si–O": 2}}, "neighbours_Å": "O 2.19, O 2.26, O 2.55, O 2.65, O 2.74, O 3.22", "guest's_Bader_charge_e": 2.08, "cell's_moment_μB": 1.0, "guest's_Hirshfeld_moment_μB": 0.16, "highest_filled_level": {"over_the_film's_valence_edge_eV": 3.66, "share_on_the_guest": 0.11}, "lowest_empty_level": {"over_the_film's_valence_edge_eV": 5.39, "share_on_the_guest": 0.19}, "atoms_within_3.6_Å_of_the_guest_xyz": "O -0.73 1.05 -1.78; O -0.20 -1.98 1.06; O 1.72 1.48 1.18; O -0.58 1.40 2.17; O -0.79 -2.20 -1.43; Si 2.93 0.63 0.18; Si -0.79 -3.05 0.03; O -2.81 0.37 1.53; Si 0.96 1.85 2.56; Si -0.70 2.52 -2.40"}, "cell 2": {"from_its_crystal_eV": 0.55, "film's_bonds_changed": {"broken": {"Si–O": 3, "C–H": 1}, "made": {"Si–C": 1, "Si–H": 1, "Si–O": 1}}, "neighbours_Å": "O 2.21, O 2.27, O 2.69, O 2.71, O 2.72, O 3.12", "guest's_Bader_charge_e": 1.76, "cell's_moment_μB": 1.0, "guest's_Hirshfeld_moment_μB": 0.5, "atoms_within_3.6_Å_of_the_guest_xyz": "O 0.85 -1.76 1.03; O 1.84 1.11 -0.73; O 0.14 -2.01 -1.78; O 1.16 1.07 2.21; O -0.25 2.60 0.78; H -2.96 0.02 -0.51; O 0.94 0.18 -2.96; H -2.35 -1.18 -1.70; Si 2.13 1.13 -2.29; O -1.66 2.64 -1.37; Si 0.63 2.62 2.16; Si 0.40 -1.32 -3.26; C -3.23 -0.65 -1.34"}, "cell 3": {"from_its_crystal_eV": 0.81, "film's_bonds_changed": {"broken": {"Si–O": 2}}, "neighbours_Å": "O 2.19, O 2.26, O 2.64, O 2.67, O 2.67, O 2.90", "guest's_Bader_charge_e": 2.1, "cell's_moment_μB": 1.0, "guest's_Hirshfeld_moment_μB": 0.17, "highest_filled_level": {"over_the_film's_valence_edge_eV": 3.7, "share_on_the_guest": 0.11}, "lowest_empty_level": {"over_the_film's_valence_edge_eV": 5.4, "share_on_the_guest": 0.21}, "atoms_within_3.6_Å_of_the_guest_xyz": "O -0.26 -0.53 -2.11; O -0.42 2.16 -0.51; O 1.75 -1.97 -0.06; O 1.82 1.18 1.56; O -2.43 0.99 0.51; O 2.82 0.29 -0.61; Si 0.70 -2.81 1.08; Si -1.98 2.39 -0.34; O -0.30 1.68 2.87; Si 3.05 -1.35 -0.79; Si 3.07 1.46 0.51; Si -0.02 0.01 -3.60"}}}, "+1": {"mean_from_the_free_atom_eV": {"r²SCAN": -4.68, "r²SCAN+rVV10": -5.16, "PBEsol": -5.31, "HSE06": -4.68, "DD-PBE0": -4.81}, "r²SCAN_lowest_sites": {"cell 1": {"charge_correction_in_that_eV": 0.59, "film's_bonds_changed": {"broken": {"Si–O": 1}}, "neighbours_Å": "O 2.16, O 2.44, O 2.47, O 2.56, O 2.66, O 2.67, O 2.76", "guest's_Bader_charge_e": 2.23, "cell's_moment_μB": 0, "highest_filled_level": {"over_the_film's_valence_edge_eV": 1.71, "share_on_the_guest": 0.01}, "lowest_empty_level": {"over_the_film's_valence_edge_eV": 4.24, "share_on_the_guest": 0.92}, "atoms_within_3.6_Å_of_the_guest_xyz": "O -0.76 -1.66 1.14; O 0.65 -1.09 -2.08; O 2.43 -0.16 -0.40; O -1.59 0.02 -2.01; O -1.97 1.10 1.41; O 0.42 1.70 2.01; O 1.46 2.02 -1.19; H 1.19 -2.73 0.11; Si 2.83 1.43 -0.50; Si -0.64 -0.92 -3.05; Si 2.41 -1.42 -1.75; Si -1.11 1.78 2.66; Si -2.20 -2.36 1.31; C 2.05 -2.86 -0.55"}, "cell 2": {"from_its_crystal_eV": -1.39, "charge_correction_in_that_eV": 0.56, "film's_bonds_changed": {"broken": {"Si–O": 3, "C–H": 1}, "made": {"Si–C": 1, "Si–H": 1, "Si–O": 1}}, "neighbours_Å": "O 2.16, O 2.19, O 2.64, O 2.67, O 2.68, O 2.83, H 2.88", "guest's_Bader_charge_e": 2.21, "cell's_moment_μB": 0, "lowest_empty_level": {"over_the_film's_valence_edge_eV": 4.35, "share_on_the_guest": 0.85}, "atoms_within_3.6_Å_of_the_guest_xyz": "O 0.68 -1.71 1.13; O 1.79 1.07 -0.66; O -0.70 2.34 1.00; O 0.01 -2.08 -1.67; O 0.92 0.98 2.32; O 0.68 0.15 -2.75; H -2.40 -0.66 -1.46; Si 1.99 1.08 -2.26; O -2.03 2.48 -1.17; Si 0.31 2.51 2.30; Si 0.18 -1.35 -3.15"}, "cell 3": {"from_its_crystal_eV": -0.48, "charge_correction_in_that_eV": 0.6, "film's_bonds_changed": {"broken": {"Si–O": 1}}, "neighbours_Å": "O 2.13, O 2.67, O 2.68, O 2.71, O 2.76, Si 2.93, O 3.01", "guest's_Bader_charge_e": 2.03, "cell's_moment_μB": 0, "highest_filled_level": {"over_the_film's_valence_edge_eV": 1.2, "share_on_the_guest": 0.19}, "lowest_empty_level": {"over_the_film's_valence_edge_eV": 3.89, "share_on_the_guest": 0.86}, "atoms_within_3.6_Å_of_the_guest_xyz": "O -1.94 -0.61 -0.64; O 0.83 2.25 1.16; O 2.26 -1.42 -0.23; O 0.21 -2.63 0.60; O -1.26 2.45 -0.16; Si -0.36 -2.00 2.12; O 2.82 0.90 0.56; H -1.68 0.71 -2.65; Si 1.62 -2.96 -0.13; Si -0.56 3.16 1.16; Si 2.43 2.14 1.55"}}}, "+2": {"mean_from_its_crystal_eV": {"r²SCAN": 1.04, "r²SCAN+rVV10": 0.74, "PBEsol": 1.31}, "mean_from_the_free_atom_eV": {"r²SCAN": -2.89, "r²SCAN+rVV10": -3.48, "PBEsol": -3.44, "HSE06": -3.02, "DD-PBE0": -3.69}, "r²SCAN_lowest_sites": {"cell 1": {"charge_correction_in_that_eV": 2.21, "film's_bonds_changed": "none", "neighbours_Å": "O 2.56, O 2.57, O 2.64, O 2.64, O 2.68, O 2.83, O 2.83, O 2.89, O 3.14", "guest's_Bader_charge_e": 1.71, "cell's_moment_μB": 1.0, "guest's_Hirshfeld_moment_μB": 0.68, "highest_filled_level": {"over_the_film's_valence_edge_eV": 2.53, "share_on_the_guest": 0.59}, "lowest_empty_level": {"over_the_film's_valence_edge_eV": 3.23, "share_on_the_guest": 0.89}, "atoms_within_3.6_Å_of_the_guest_xyz": "O -1.65 -0.70 1.83; O 0.75 -0.20 2.45; O 0.34 1.22 -2.31; O 2.21 -0.25 -1.43; O -2.00 0.35 -1.75; O 1.82 -2.15 0.19; O -0.88 -1.90 -1.90; O -1.38 2.41 0.79; O 2.96 -0.04 1.05; Si 2.97 -1.06 -0.22; Si -0.77 -0.14 3.12; Si -2.39 -1.26 -1.77; Si 1.99 1.10 -2.35; Si -1.25 1.55 -2.61; O -2.98 -1.54 -0.28; Si 2.38 0.14 2.58"}, "cell 2": {"from_its_crystal_eV": 1.35, "charge_correction_in_that_eV": 2.18, "film's_bonds_changed": "none", "neighbours_Å": "H 2.48, O 2.56, O 2.57, H 2.68, O 2.74, H 2.74, O 2.78, O 3.17", "guest's_Bader_charge_e": 1.75, "cell's_moment_μB": 1.0, "guest's_Hirshfeld_moment_μB": 0.72, "highest_filled_level": {"over_the_film's_valence_edge_eV": 1.69, "share_on_the_guest": 0.57}, "lowest_empty_level": {"over_the_film's_valence_edge_eV": 2.37, "share_on_the_guest": 0.93}, "atoms_within_3.6_Å_of_the_guest_xyz": "H 1.68 -0.48 1.75; O -0.74 2.34 -0.70; O 0.67 -1.99 -1.47; H -1.60 -1.61 -1.43; O 0.52 2.26 1.46; H -2.60 -0.86 -0.11; O 1.77 0.14 -2.14; H 2.63 -1.23 0.39; C 2.68 -0.60 1.28; C -2.59 -1.25 -1.13; O -0.21 -3.10 0.59; Si 1.25 -1.26 -2.85; H -2.97 0.57 1.50; Si -0.20 3.40 0.49; O 3.20 1.53 -0.51"}, "cell 3": {"from_its_crystal_eV": 1.03, "charge_correction_in_that_eV": 2.15, "film's_bonds_changed": "none", "neighbours_Å": "O 2.53, O 2.55, O 2.55, O 2.56, O 2.61, O 2.62", "guest's_Bader_charge_e": 1.69, "cell's_moment_μB": 1.0, "guest's_Hirshfeld_moment_μB": 0.71, "highest_filled_level": {"over_the_film's_valence_edge_eV": 1.77, "share_on_the_guest": 0.53}, "lowest_empty_level": {"over_the_film's_valence_edge_eV": 2.56, "share_on_the_guest": 0.93}, "atoms_within_3.6_Å_of_the_guest_xyz": "O 1.86 1.47 0.88; O -0.37 1.65 1.90; O -1.46 -0.08 -2.09; O 0.66 -1.41 -2.03; O -2.38 0.68 0.82; O 2.48 -0.20 -0.83; H -1.33 2.65 -0.76; H -0.48 -1.60 2.56; Si -0.73 -1.31 -2.94; Si 3.05 1.25 -0.26; Si 1.14 2.29 2.13; Si 2.32 -1.29 -2.05; Si -2.02 1.66 2.13"}}}}, "doubts": ["The cells are too small for a higher charge, which may be stabler."], "run_times": ["the guest's starting places, by geometry alone, 3 runs: 15 to 16 s each on 4 vCPUs (AMD EPYC).", "relaxations with a learned potential, and not DFT, 18 runs (144 atoms): 7 to 42 s each on one shared H100.", "relaxations at each charge, in r²SCAN at the searches' cutoff, in our DFT code, 3 runs (144 atoms): 112 to 118 s each on one H200.", "relaxations at each charge, in r²SCAN at the searches' cutoff, in our DFT code, 7 runs (144 atoms): 181 to 1,350 s each on 4 vCPUs (AMD EPYC 9755, Intel Xeon).", "single points in r²SCAN, then r²SCAN+rVV10, then PBEsol, with the search for lower states, in our DFT code, 12 runs (143 to 144 atoms): 48 to 595 s each on 8 vCPUs (AMD EPYC, AMD EPYC 9755, Intel Xeon).", "single points in HSE06, then DD-PBE0, with the search for lower states, in our DFT code, 3 runs (143 atoms): 13 to 17 s each on one H200.", "relaxations of the film with the guest taken out, in r²SCAN at the searches' cutoff, in our DFT code, 5 runs (143 atoms): 559 to 1,431 s each on 4 vCPUs (AMD EPYC 9755, Intel Xeon).", "single points in HSE06, then DD-PBE0, with the search for lower states, in our DFT code, 3 runs (144 atoms): 282 to 733 s each on 16 vCPUs (AMD EPYC, Intel Xeon).", "single points in r²SCAN, with the search for lower states, in our DFT code, 4 runs (143 atoms): 99 to 123 s each on 8 vCPUs (AMD EPYC 9755, Intel Xeon).", "single points in HSE06, then DD-PBE0, with the search for lower states, in our DFT code, 6 runs (144 atoms): 28 to 35 s each on one H100.", "the free atom in r²SCAN, in our DFT code (1 atoms): 119 s on 8 vCPUs (AMD EPYC).", "the free atom in r²SCAN+rVV10, in our DFT code (1 atoms): 150 s on 8 vCPUs (AMD EPYC).", "the free atom in PBEsol, in our DFT code (1 atoms): 238 s on 8 vCPUs (AMD EPYC).", "the free atom in HSE06, in our DFT code (1 atoms): 66 s on 8 vCPUs (AMD EPYC).", "the free atom in DD-PBE0, in our DFT code (1 atoms): 419 s on 8 vCPUs (AMD EPYC).", "the guest's own crystal, relaxed in r²SCAN, in our DFT code (1 atoms): 37 s on 8 vCPUs (AMD EPYC).", "the guest's own crystal, relaxed in r²SCAN+rVV10, in our DFT code (1 atoms): 22 s on 8 vCPUs (AMD EPYC).", "the guest's own crystal, relaxed in PBEsol, in our DFT code (1 atoms): 11 s on 8 vCPUs (AMD EPYC)."]}